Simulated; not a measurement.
{"formula": "C8H18Cu2I2N2", "space_group": "P2_1/c", "property": "effective masses", "method": {"name": "r²SCAN+rVV10 without spin–orbit coupling or phonons, as the bare bands' conductivity masses, averaged over each edge's carriers at 300 K", "program": "The DFT code and BoltzTraP2 26.3.1", "known_error": "We have no test on bands as narrow as its holes', whose masses depend strongly on the functional, and whose real carriers often hop as small polarons, while in our tests the electrons' masses of 12 semiconductors were 8% off HSE06's."}, "notes": ["A carrier's mass is the harmonic mean over directions.", "The distance to the next band is the least at one k-point, among the states within 0.1 eV of the edge.", "Spin–orbit coupling on its heavy atoms can change the masses markedly.", "Values are capped at 50 mₑ. A heavier mass is only rough, and the interpolation's noise can make it far too light.", "Coordinates of k are in the reciprocal axes of the conventional cell.", "The remaining notes are on the crystal's structure and ground state.", "r²SCAN binds monovalent Cu in halides too weakly against divalent Cu and the metal, by 0.3 to 0.5 eV for each Cu atom in our tests against measurement. So it makes the real CuCl, CuBr and CuI unstable, and halides with less Cu too stable.", "r²SCAN+rVV10 puts Cu's and Ag's filled d levels too high, so such a compound's gap is typically 0.6 to 1.1 eV too narrow, and can close."], "caution": "Some of these results are doubtful; see the notes after them.", "values": {"electron_mass_mₑ": 1.2, "electron_masses_by_direction_mₑ": {"at 6° from a": 0.93, "along b": 0.96, "at 6° from the normal to the ab plane": 3.6}, "electron_density_of_states_mass_mₑ": 1.9, "effective_density_of_conduction_states_at_300_K_per_cm3": 6.3e+19, "conduction_bottom_at": "Γ", "distance_to_the_next_conduction_band_eV": 0.23, "hole_mass_mₑ": 10, "hole_masses_by_direction_mₑ": {"normal to the ab plane": 5.5, "along b": 11, "along a": "over 50"}, "hole_density_of_states_mass_mₑ": 14, "effective_density_of_valence_states_at_300_K_per_cm3": 1.3e+21, "valence_top_at": "near k = (0.33, 0, 0.33)", "distance_to_the_next_valence_band_eV": 0.0}, "structure": {"cell": {"a": 7.095, "b": 12.359, "c": 7.721, "beta": 92.04}, "sites": [["N", "4e", 0.1424, 0.0486, 0.3915], ["H", "4e", 0.017, 0.6903, 0.0725], ["H", "4e", 0.0793, 0.1321, 0.6215], ["H", "4e", 0.2423, 0.5413, 0.1089], ["H", "4e", 0.2358, 0.2294, 0.8449], ["H", "4e", 0.2631, 0.6065, 0.9046], ["H", "4e", 0.2576, 0.195, 0.1509], ["H", "4e", 0.3848, 0.117, 0.5142], ["H", "4e", 0.4212, 0.047, 0.3176], ["H", "4e", 0.461, 0.2403, 0.2688], ["Cu", "4e", 0.0411, 0.0228, 0.1461], ["C", "4e", 0.0121, 0.1141, 0.4939], ["C", "4e", 0.1719, 0.5559, 0.982], ["C", "4e", 0.3185, 0.2087, 0.2813], ["C", "4e", 0.3278, 0.1035, 0.3816], ["I", "4e", 0.2516, 0.6119, 0.488]], "relaxed_in": "r²SCAN+rVV10", "starting_structure": "a measured one from the Crystallography Open Database"}, "ground_state": {"method": "r²SCAN+rVV10", "program": "dft", "energy_above_hull_meV_per_atom": 133, "magnetic_order": "none"}, "notes_on_the_results": {"notes": ["Holes, whose edge lies at a point near k = (0.33, 0, 0.33): 5.46 mₑ normal to the ab plane, 11.4 along b and 67 along a, with a harmonic mean of 10.5. Their density-of-states mass, with all bands and valleys, is 13.7 mₑ. At the edge's own wavevector, the next band lies 0.08 eV lower. Among the states within 0.1 eV of the edge, that vertical distance falls to zero.", "HSE06 puts the valence top near k = (0.33, 0, −0.33), so the holes' masses may differ from these.", "A check of the slopes at some points suggests that the interpolation makes the holes about 9% too heavy."]}, "run_times": {"this_property": ["r²SCAN+rVV10 single point with band energies, 7 runs (64 atoms, 18 k-points): from 13 s (bands at 2 k-points) to 80 s (bands at 320 k-points) on 16 vCPUs, summing to 5.5 min.", "BoltzTraP2, band interpolation and Boltzmann transport (64 atoms, 4 bands, 528 irreducible k-points): 11 s on 4 vCPUs (AMD EPYC).", "Together these used 89 vCPU-minutes."]}}